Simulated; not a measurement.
{"formula": "Ta4FeB", "space_group": "P4/mcc", "property": "relaxed structure and formation energy", "method": {"name": "r²SCAN", "program": "dft", "known_error": "On magnetic metals in our tests, it missed measured formation enthalpies by 0.08 eV per atom and volumes by 2% on average. Its competing phases and elements may have used any of our builds. Put on one zero, their energies agreed within 0.13 meV per atom in nine of ten, but about one magnetic run in fifty ended in another state."}, "notes": ["A learned potential took the relaxation's first steps, and DFT finished it. No distortion of lower symmetry was looked for, except any that an order of spins or orbitals brings, so the crystal may be unstable against one.", "The values with spin–orbit coupling rest on a further run, with no atom moved and the spins started along c. All the others leave it out.", "The hull is built from a list of measured and predicted phases of these elements, in the same method. Most of those were relaxed by a learned potential and then loosely by DFT, which in a few left the potential's cell as it was.", "In our tests the cohesive energies of 22 transition metals missed by 0.4 eV per atom on average, and a compound carries its elements' errors in proportion.", "The states at the Fermi level are averaged over about 0.1 eV.", "The formation energy is relative to bcc Ta, ferromagnetic bcc Fe and α-rhombohedral B.", "Our list of phases has no other structure of this formula, so none was compared.", "r²SCAN puts the magnetic metals Cr, Fe and Co too low in energy beside many of their compounds, so one that has been made can seem unstable, most of all where that element is among its competing phases. In our tests, the formation energies of CoSb, Co₂P, Zr₂Co, HfCo₂, FeGe, FeSi and Cr₃Si lay about 0.1 to 0.2 eV per atom above measured ones, but those of Pt's alloys with Cr or Fe (CrPt₃, FePt, FePt₃ and Fe₃Pt) lay about as far below.", "r²SCAN can give a metal moments that are too large, or that the real one lacks, and can choose the wrong order."], "values": {"formation_energy_eV_per_atom": -0.258, "energy_above_hull_meV_per_atom": 86, "cohesive_energy_eV_per_atom": 7.37, "band_gap_eV": 0.0, "states_at_fermi_level_per_eV_per_atom": 0.49, "unenhanced_sommerfeld_coefficient_mJ_per_K2_per_mol_of_atoms": 1.16, "density_g_per_cm3": 14.88, "volume_Å3_per_atom": 14.71, "magnetic_order": "antiferromagnetic", "kind_of_order_is_decided_in_this_method": true, "net_moment_μB_per_formula_unit": 0.0, "formation_energy_with_spin_orbit_eV_per_atom": -0.266, "band_gap_with_spin_orbit_eV": 0.0, "states_at_fermi_level_with_spin_orbit_per_eV_per_atom": 0.54, "dimensions_of_bonding": 3, "is_polar": false, "nearest_neighbours_Å": {"B–B": 2.46, "Fe–Fe": 2.46, "Ta–B": 2.48}, "neighbours": {"Ta": "2 B at 2.48 Å, 2 Fe at 2.64 Å and 11 Ta at 2.76 to 3.31 Å", "Fe": "2 Fe at 2.46 Å and 8 Ta at 2.64 Å", "B": "2 B at 2.46 Å and 8 Ta at 2.48 Å"}, "lowest_mixture_of_other_formulas": [{"formula": "Ta3B2", "space_group": "P4/mbm", "share_of_atoms": 0.417, "formation_energy_eV_per_atom": -0.741, "structure_is_from": "the Materials Project"}, {"formula": "Ta7Fe6", "space_group": "R-3m", "share_of_atoms": 0.361, "formation_energy_eV_per_atom": -0.089, "structure_is_from": "the Materials Project"}, {"formula": "Ta", "space_group": "P-42_1m", "share_of_atoms": 0.222, "formation_energy_eV_per_atom": -0.01, "lies_below_the_elements_reference": true, "structure_is_from": "the Materials Project"}], "energy_above_that_mixture_meV_per_atom": 86}, "structure": {"cell": {"a": 5.993, "c": 4.913}, "sites": [["Ta", "8m", 0.1744, 0.3491, 0], ["Fe", "2a", 0, 0, 0.25], ["B", "2c", 0.5, 0.5, 0.25]], "relaxed_in": "r²SCAN", "before_relaxation": {"source": "a guess, made by putting other elements into a structure that a learned potential had relaxed, and scaling its cell", "space_group": "P4/mcc", "cell": {"a": 6.007, "c": 4.911}, "sites": [["Ta", "8m", 0.174, 0.3495, 0], ["Fe", "2a", 0, 0, 0.25], ["B", "2c", 0.5, 0.5, 0.25]]}}, "run_times": {"relaxation_and_ground_state": ["The learned potential PET-OMat, first guess at the structure, which DFT may not use (12 atoms): 10 s on 4 vCPUs (AMD EPYC).", "r²SCAN single point, 8 runs (12 atoms): from 12 s (48 k-points, spin-polarised) to 30 s (250 k-points, spin-polarised, light settings) on 4 vCPUs (AMD EPYC), summing to 2.6 min.", "r²SCAN single point, 13 runs (spin-polarised): from 9 s to 30 s (both of those: 24 atoms, 128 k-points, light settings) on 16 vCPUs (AMD EPYC), summing to 3.4 min.", "r²SCAN relaxation, 4 runs (spin-polarised): from 14 s (12 atoms, 250 k-points, 6 steps) to 52 s (24 atoms, 128 k-points, 8 steps) on 16 vCPUs (AMD EPYC), summing to 2.0 min.", "r²SCAN single point with band energies (24 atoms, 250 k-points, bands at 74 k-points, spin-polarised): 39 s on 16 vCPUs (AMD EPYC).", "r²SCAN single point with density of states (24 atoms, 54 k-points, 432-point k-mesh for the density of states, spin-polarised): 24 s on 16 vCPUs (AMD EPYC).", "r²SCAN+SOC single point with density of states (24 atoms, 54 k-points, 432-point k-mesh for the density of states): 89 s on 16 vCPUs (AMD EPYC).", "Together these used 2.3 vCPU-hours."]}}